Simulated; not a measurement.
{"step": "Ti(CH3)Cl3* → Ti(CH3)Cl2* + Cl*", "face": "C54-TiSi₂(131)", "about": "Part of a network of reactions for the thermal atomic layer deposition of TiSi2 on itself. The slab was cut from the crystal at rev-vdW-DF2's lattice (a = 4.805, b = 8.267, c = 8.541 Å), and is 7.5 Å thick, with its lowest 50% of atoms held and Si and Ti outermost. In rev-vdW-DF2 its surface energy is 10% above that of the lowest face that was tried, (111), at chemical potentials midway between those of the film's equilibria with its two neighbouring solids. In rev-vdW-DF2's tests of this slab with Cl, CO and an adatom, a finer k-mesh than the energies' moved an energy of adsorption by up to 0.01 eV (0.8%), a wider cell (where the site was the same) by 0.008 eV (0.5%), and more held layers by 0.01 eV (0.7%), where the percentages are of those energies' mean size. By rev-vdW-DF2's static energies this ending would take up more Si even at the film's Si-poor limit, so a lone fragment here binds to a face that would probably be partly covered. The film is taken to be this form of the crystal, though it may grow in another, or be amorphous.", "method": "Plane-wave PAW DFT in our DFT code. rev-vdW-DF2 made the structures and vibrations, from starts that learned potentials proposed, and r²SCAN+rVV10, optB88-vdW and RPBE are single points on those structures. optB88-vdW is close kin to rev-vdW-DF2, so their agreement shows little, and RPBE has no dispersion, so it binds large fragments too weakly. A star marks what is adsorbed. Each fragment is alone in its cell on a clean face, where a film that grows is crowded and rough. Energies are electronic, with no zero-point energy unless they say so. The slab is Ti24Si48, with its lowest 36 atoms held, in a cell of 1.11 nm² by 25 Å, with a dipole correction. Its k-mesh is 2×2 shifted for structures and 3×3 shifted for energies, which are extrapolated from a Gaussian smearing of 0.2 eV. Each energy had a search for lower electronic states. rev-vdW-DF2's also tested for a magnet, and the other methods have spin only where it found one. Wavenumbers are with the slab held still, so by the reduced mass the stretch of a bond to one of its atoms is too low, by up to about half where that atom is much the lighter. Reactants and products are each at their lowest found, and apart, from runs that aren't among those timed here. For a metal complex that any cycle doses, a whole silane, H2, O2, O3 and N2O, that is only among the forms in which it lands from the gas. Free molecules and solids were relaxed in rev-vdW-DF2 too, in cells and meshes of their own, and each method has one cutoff for them and the slab. Atoms count as bonded within 1.22 times the sum of their covalent radii plus 0.1 Å, and hollows of different stacking aren't told apart.", "search": "The learned potential PET-MAD began 18 scans and 40 guesses with the bonds half made, and refined the lowest, which it also tried at 24 other places. Another learned potential climbed from 32 copies of the lowest tops. DFT tried 3 of the lowest paths, and a lower one may exist. Moves between sites and conformers are taken to be faster than the step. One calculator jumped between all these structures, which is the likely cause of any warning on its trajectory's energy.", "known_errors": ["Against 15 barriers of small molecules on Ru, Rh, Ir and NiAl, derived from measurements (three are those of functionals that match molecular beams, one of them RPBE), the mean absolute error was 0.41 eV (46% of the mean size) in rev-vdW-DF2, 0.50 (55%) in r²SCAN+rVV10, 0.35 (39%) in optB88-vdW and 0.16 (18%) in RPBE. On average rev-vdW-DF2 put the 7 from the gas 0.56 eV (77%) too low, the 5 splittings on the surface 0.29 eV (31%) too low and the 3 recombinations 0.28 eV (22%) too high. In rev-vdW-DF2, 29 differences between them of over 0.2 eV (0.87 on average) were 58% off, and 86% had the right sign. So rev-vdW-DF2 missed our pass mark (0.2 eV and 25%, with differences under 50% off and 85% right in sign). RPBE met it. Trends between faces are barely tested. No measured case had a halogen, a precursor or a large ligand, or was on Mo or a silicide.", "In all 26 whole reactions that were checked against tabulated enthalpies (of metal halides, carbonyls and RuO₄), all four methods put the way from the gaseous precursor to the film too far uphill, by a mean 1.6 to 1.9 eV a molecule (47% to 57% of the mean size). Their spread doesn't show this error, and how it's shared among the steps is unknown.", "A random 162 steps were searched again on PET-MAD alone, about three times as hard and from another seed. In rev-vdW-DF2 its top was over 0.1 eV lower (about 14% of a typical barrier) in 24, and that much higher in 11. Only 10 of the lower ones were converged saddles that lead to the products, and those were at most 0.5 eV lower.", "As a test of the program alone, VASP made r²SCAN+rVV10 single points on the same structures for 1099 steps of smaller fragments without spin. Its barriers differed from our DFT code's by a mean 0.004 eV (0.6% of their mean size), and by at most 0.03."], "outcome": "The top is a saddle that was converged on DFT's forces, with a negative curvature along its mode. DFT relaxations from its two sides gave the structures before and after it. Those could stop at 0.05 eV/Å, so either may be a shelf and no true minimum.", "top_above_the_reactants_eV": {"rev-vdW-DF2": 0.18, "r²SCAN+rVV10": 0.13, "optB88-vdW": 0.17, "RPBE": 0.13, "range": "0.05 eV, 33% of their mean size (0.05 eV without RPBE)"}, "top_above_the_free_molecule_eV": {"rev-vdW-DF2": -2.97, "r²SCAN+rVV10": -3.11, "optB88-vdW": -2.96, "RPBE": -1.35, "range": "1.76 eV, 68% of their mean size (0.15 eV without RPBE)", "signs": "agree"}, "reaction_energy_eV": {"rev-vdW-DF2": -0.88, "r²SCAN+rVV10": -1.0, "optB88-vdW": -0.95, "RPBE": -1.19, "range": "0.31 eV, 31% of their mean size (0.12 eV without RPBE)", "signs": "agree"}, "rates": {"about": "By transition-state theory, at kT/h over the highest in free energy of the top and the two sides, with no tunnelling, diffusion or count of equivalent paths. Where two fragments meet, a constant is per site, and is to be multiplied by both coverages. The adsorbate's atoms vibrate harmonically on a rigid slab, with imaginary modes and those under 50 cm⁻¹ raised to that, which understates the entropy of what is loosely bound.", "°C": [200, 300, 400], "forward": {"rev-vdW-DF2_zero_point_change_to_the_top_eV": -0.02, "rev-vdW-DF2_prefactor_over_the_top_at_300_°C_per_s": "5.1e+12", "log10_rate_constant_per_s": {"rev-vdW-DF2": [11.1, 11.4, 11.6], "r²SCAN+rVV10": [11.6, 11.8, 12.0], "optB88-vdW": [11.1, 11.4, 11.6], "RPBE": [11.6, 11.8, 11.9], "range": [0.5, 0.4, 0.4], "range_without_RPBE": [0.5, 0.4, 0.4]}}, "backward": {"rev-vdW-DF2_zero_point_change_to_the_top_eV": 0.02, "rev-vdW-DF2_prefactor_over_the_top_at_300_°C_per_s": "3.0e+11", "log10_rate_constant_per_s": {"rev-vdW-DF2": [0.1, 2.1, 3.4], "r²SCAN+rVV10": [-0.7, 1.4, 2.8], "optB88-vdW": [-0.7, 1.4, 2.9], "RPBE": [-2.7, -0.3, 1.4], "range": [2.8, 2.4, 2.0], "range_without_RPBE": [0.8, 0.7, 0.6]}}, "from_the_gas": {"about": "Of an ideal gas that is trapped at every collision, and then either leaves or takes this step, on 15 sites a nm².", "collisions_per_site_and_s_at_10_Pa": [6200.0, 5600.0, 5200.0], "log10_chance_per_collision": {"rev-vdW-DF2": [0.0, 0.0, 0.0], "r²SCAN+rVV10": [0.0, 0.0, 0.0], "optB88-vdW": [0.0, 0.0, 0.0], "RPBE": [0.0, 0.0, 0.0], "range": [0.0, 0.0, 0.0], "range_without_RPBE": [0.0, 0.0, 0.0]}}}, "in_rev-vdW-DF2": {"apart": {"Ti(CH3)Cl3*": "Ti to 3 Si and 2 Ti; C to 1 Ti; Cl to 1 Ti; Cl to 2 Ti", "Ti(CH3)Cl2*": "Ti to 3 Si and 2 Ti; Cl to 1 Ti (×2)", "Cl*": "Cl to 1 Ti"}, "along_the_path": {"before": {"eV_against_the_top_on_the_structures_mesh": -0.18, "parting_Ti1–Cl8_Å": 2.62, "bonded": "Ti to 3 Si and 2 Ti; C to 1 Ti; Cl to 1 Ti; Cl to 2 Ti"}, "top": {"eV_against_the_top_on_the_structures_mesh": 0.0, "parting_Ti1–Cl8_Å": 3.69, "bonded": "Ti to 3 Si and 2 Ti; C to 1 Ti; H to 1 Ti; Cl to 1 Ti; Cl to 2 Ti"}, "after": {"eV_against_the_top_on_the_structures_mesh": -0.11, "parting_Ti1–Cl8_Å": 4.27, "bonded": "Ti to 3 Si and 2 Ti; C to 1 Ti; H to 1 Ti; Cl to 1 Ti; Cl to 1 Si and 2 Ti"}}, "at_the_top": {"bonds_to_the_slab_Å": {"Ti1–Si(s)": [2.54, 2.76, 2.86], "Ti1–Ti(s)": [3.1, 3.22], "C2–Ti(s)": [2.39], "H4–Ti(s)": [2.13], "Cl6–Ti(s)": [2.4], "Cl8–Ti(s)": [2.45, 2.65]}, "own_bonds_Å": {"Ti1–C2": 2.16, "C2–H3": 1.11, "C2–H4": 1.12, "C2–H5": 1.11, "Ti1–Cl6": 2.4, "Ti1–Cl7": 2.24}, "bader_charge_e": -0.81, "bader_charges_e": {"Ti1": 1.56, "C2": -0.55, "H3": 0.03, "H4": -0.02, "H5": 0.03, "Cl6": -0.64, "Cl7": -0.58, "Cl8": -0.64}, "work_function_eV": {"clean": 4.38, "with_it": 4.79}, "d_band_centre_of_the_bonded_atoms_when_clean_eV": 1.04, "largest_move_of_a_slab_atom_Å": 0.35, "wavenumbers_cm-1": "25i 57 67 86 95 117 147 203 204 222 240 296 300 339 379 397 553 608 1207 1301 1386 2755 2895 2949", "structure_Å": "Ti1 0.00 0.00 1.73; C2 1.78 1.07 2.34; H3 2.04 0.44 3.21; H4 2.74 1.56 2.04; H5 1.16 1.92 2.67; Cl6 -0.57 -2.25 2.36; Cl7 -1.56 0.98 3.02; Cl8 3.42 -1.37 1.73; Si(s) 1.02 -1.25 -0.63; Si(s) -1.62 -0.11 -0.50; Si(s) -0.03 1.79 -0.07; Ti(s) -1.03 -2.53 0.03; Ti(s) 2.59 0.59 0.14; Ti(s) 3.52 -2.28 -0.55"}}, "doubts": ["Some of these results are doubtful; see the notes after them."], "notes_on_the_results": {"doubts": ["On PET-MAD the molecule broke as it landed in 24 of 112 tries, so it probably also has a faster way to split than this one."]}, "run_times": ["a search for a fragment's poses with the learned potential PET-MAD (80 atoms): 1,080 s on 16 vCPUs (AMD EPYC).", "a search for a step's saddles with the learned potential PET-MAD (80 atoms): 528 s on 16 vCPUs (Intel Xeon).", "rev-vdW-DF2 search for a saddle and its ends in our DFT code, with the learned potential PET-MAD choosing the steps (80 atoms): 820 s on 16 vCPUs (Intel Xeon).", "rev-vdW-DF2 relaxation of a slab in our DFT code (72 atoms): 31 s on 16 vCPUs (AMD EPYC).", "rev-vdW-DF2 single point on a slab in our DFT code, with a search for lower electronic states, 3 runs (72 to 80 atoms): 14 to 394 s each on 16 vCPUs (AMD EPYC, Intel Xeon).", "r²SCAN+rVV10 single point on a slab in our DFT code, with a search for lower electronic states, 2 runs (72 to 80 atoms): 104 to 127 s each on 16 vCPUs (AMD EPYC).", "optB88-vdW single point on a slab in our DFT code, with a search for lower electronic states, 2 runs (72 to 80 atoms): 31 to 38 s each on 16 vCPUs (AMD EPYC).", "RPBE single point on a slab in our DFT code, with a search for lower electronic states, 2 runs (72 to 80 atoms): 40 to 70 s each on 16 vCPUs (Intel Xeon).", "searches for saddles and their ends with a learned potential, and not DFT (80 atoms): 13 s on one shared H100.", "rev-vdW-DF2 force constants of an adsorbate by finite differences in our DFT code, 2 runs (80 atoms): 271 to 448 s each on 16 vCPUs (AMD EPYC, Intel Xeon)."]}